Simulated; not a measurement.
{"formula": "TbNiGa2", "space_group": "Cmcm", "property": "orbital make-up of the electronic states", "method": {"name": "r²SCAN, with Löwdin's projections of the states", "program": "our DFT code", "known_error": "In our tests on 61 crystals, our DFT code and VASP agreed within 0.05 eV on a centre and 1 point on a share nine times in ten, but another choice of orbitals often changes a share by 10 to 60% of itself, and typically moves a centre by 0.1 eV, or by 0.3 for an early metal's d and 0.7 for a metal's p."}, "notes": ["Our DFT code projects the states on free atoms' orbitals, made orthogonal by Löwdin's method, and our own script averages over energy, so counts and shares are approximate.", "A shell's centre is the mean energy of the middle 80% of its filled states, over all its element's atoms, and its marks are the means around their 10% and 90% points. Its count includes its share of the bonds, so a formally empty shell has one too.", "Energies are from the Fermi level, and states are counted down to −12 eV, or −17 for Tb 5d, Ga 4s and Ga 4p. A shell may have gaps between its marks, so its centre is a mean and needn't be a level. Weight in a distant band can pull a mark far out, and the centre too.", "Densities of states are of both spins, and are converged to about 5%, except beside narrow peaks and in dips. Those at the Fermi level are averaged over about 0.1 eV, so beside a steep edge they take in its tail.", "The rest of the states lies in shells that aren't named, such as most elements' outer s, or in no orbital, as between the atoms. Most metals' empty p shells aren't projected on, so their neighbours' counts and shares take in part of that weight.", "The d shell of Tb is wide enough to take in part of the neighbours' states, so its weight in the filled states and at the Fermi level can be too high.", "The remaining notes are on the crystal's structure and ground state.", "A real form can lie above another if it is made at high pressure or temperature. DFT can also misrank two forms, as r²SCAN puts rutile above anatase, and hcp Co above bcc.", "Tb is calculated as trivalent, with its 4f electrons held in the core, so their moment and levels are left out. Its PAW file is pslibrary's, regenerated with an added f projector that was set by agreement with VASP."], "structure": {"cell": {"a": 4.066, "b": 10.2, "c": 6.625}, "sites": [["Tb", "4c", 0, 0.0682, 0.25], ["Ni", "4c", 0, 0.7879, 0.25], ["Ga", "8f", 0, 0.3502, 0.055]], "relaxed_in": "r²SCAN", "starting_structure": "a calculated one from the Materials Project"}, "values": {"filled_shells": {"Tb 5d": {"electrons_per_atom": 2.2, "centre_eV": -2.47, "lower_mark_eV": -6.8, "upper_mark_eV": -0.3}, "Ni 3d": {"electrons_per_atom": 8.8, "centre_eV": -2.0, "lower_mark_eV": -3.1, "upper_mark_eV": -1.0}, "Ga 4s": {"electrons_per_atom": 1.1, "centre_eV": -6.63, "lower_mark_eV": -9.2, "upper_mark_eV": -2.6}, "Ga 4p": {"electrons_per_atom": 2.3, "centre_eV": -2.91, "lower_mark_eV": -7.1, "upper_mark_eV": -0.5}}, "states_at_the_fermi_level_per_eV_per_atom": 0.37, "mean_states_per_eV_per_atom_in_ranges_from_the_fermi_level": {"−1.5 to 0 eV": 0.72, "−0.3 to 0 eV": 0.48, "0 to 0.3 eV": 0.3, "0 to 1.5 eV": 0.41}, "shares_at_the_fermi_level_percent": {"Tb 5d": 38, "Ga 4p": 34, "Ni 3d": 20, "Ga 4s": 3, "the rest": 6}, "states_at_the_fermi_level_per_eV_per_atom_of_its_element": {"Tb 5d": 0.55, "Ni 3d": 0.29, "Ga 4s": 0.02, "Ga 4p": 0.25}}, "ground_state": {"method": "r²SCAN", "program": "our DFT code", "energy_above_hull_meV_per_atom": 14, "magnetic_order_without_4f_moments": "none"}, "notes_on_the_results": {"notes": ["Within 1.5 eV of the Fermi level the density of states, per eV and atom and averaged over about 0.1 eV, is highest (1.19) at the lower end of that range. Within 1.5 eV of the Fermi level it is lowest (0.24) at +0.45 eV.", "The remaining notes are on the crystal's structure and ground state.", "The crystal lies 14 meV per atom above another structure of this formula, one built by analogy with a form of SmNiGa₂, in space group Cmmm."]}, "run_times": {"this_property": ["Our DFT code, r²SCAN single point with density of states (8 atoms, 600 k-points, 2,890-point k-mesh for the density of states): 33 s on 16 vCPUs (AMD EPYC)."]}}